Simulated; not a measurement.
{"title": "A matched pair for the selective deposition of Ru: Ru(tmm)(CO)₃, with EtOH as the inhibitor, on TiSi₂(001) and on SiO₂", "precursor": "Ru(tmm)(CO)₃ [tricarbonyl(trimethylenemethane)ruthenium]", "inhibitor": "EtOH [ethanol]", "co-reactant": "H₂ [hydrogen]", "series": ["Selective deposition: Ru(tmm)(CO)₃ [tricarbonyl(trimethylenemethane)ruthenium], after EtOH [ethanol], on two surfaces. The first is each member in turn, and the second is amorphous SiO₂ with 4.1 OH per nm²", "Selective deposition: Ru(tmm)(CO)₃ [tricarbonyl(trimethylenemethane)ruthenium], after each inhibitor, on two surfaces. The first is bare C54-TiSi₂(001), and the second is amorphous SiO₂ with 4.1 OH per nm²"], "method": "Plane-wave PAW DFT, on periodic slabs. Learned potentials quenched any glass and proposed the poses and paths, and r²SCAN+rVV10 refined the lowest, so it gives the structures, bond lengths and charges. The other functionals' energies are single points on those structures, with hybrids only where the slab has a gap. A lower pose or path may exist, and only a few sorts of first reaction were searched. On a layer those were up to three sorts at what is left of the surface, and one attack on the inhibitor.", "known_errors": "Such calculations failed our test of whether they predict a measured selectivity. A kinetic rule, which we fixed beforehand, turned their energies into a call of growth on one surface, on the other, or with no selectivity. It was right for 22 of 50 published cases (44%), where always saying “no selectivity” is right for 25. Of the 25 selective cases it got 6 and had 3 backwards, and it called 9 of the other 25 selective. Where all the functionals agreed it was right for 19 of 38. On 24 further cases it got 11, as does that same guess. This tests the slabs, the energies and that rule together, and says nothing of any one energy's accuracy. The simpler comparisons of rates that are given here weren't tested themselves, and neither they nor the methods' agreement should be read as a forecast of whether or where a film grows. Each surface is one small, ideal patch, which is taken to stay as it is. A rate is that of the most reactive site that was found, however scarce, so a face with few such sites can seem as reactive as one with many. Steps, grain boundaries, dirt, later reactions, the precursor's decomposition in the gas and the growth of nuclei are left out, so a ratio of first steps' rates isn't a film's selectivity. This method's transition states missed our check against measurements: r²SCAN+rVV10 put 18 of 19, mostly of small molecules on silicon and metals, lower against the gas than experiments do, and was off by 0.38 eV on average (76% of their mean size, or 3.7 decades in a rate at 250 °C), and rev-vdW-DF2 by 0.30 eV (59%). A second check judged r²SCAN+rVV10's mean errors by pass marks that we fixed beforehand. Its measurements are mostly of small molecules, and its desorptions mostly of weakly bound ones, near 200 K. The 55 free-energy barriers to desorption from metals were 22% off, mostly too high, which passes, but is no better than guessing one value for all (rev-vdW-DF2 was 30% off, mostly too low, and misses). Without Au and Ag r²SCAN+rVV10's error is 32%, which would miss. The 31 on bare oxides and graphite were 18% off, which passes (rev-vdW-DF2 was 29% off, and misses). The 20 prefactors of desorption were 1.5 decades off, mostly too high, which only just passes, but is no better than guessing one value for all. The 16 free-energy barriers to a first reaction on metals were 26% off, mostly too low, which misses (rev-vdW-DF2 was 26% off, mostly too low, and misses). The 14 free-energy barriers to a layer's decomposition on metals were 51% off, mostly too high, which misses, and is no better than guessing one value for all (rev-vdW-DF2 was 50% off, and misses). The worst was four times too high, in a perfect layer that left its fragments no free site, and 3 more layers gave no value. The 10 chances that a precursor reacts at a collision were 4.2 decades off, too high in 8, which misses, and is no better than guessing one value for all (rev-vdW-DF2 was 4.0 decades off, too high in 8, and misses). About half of those references are our estimates from the dose that saturates a face, whereas the calculation is for its best site. The 12 chances that H₂ or CH₄ reacts at a collision with a metal were 1.6 decades off, too high in 12, which passes (rev-vdW-DF2 was 1.0 decades off, too high in 10, and passes). The 43 full layers' densities were 27% off, which misses. On metals the outcome was right for 42 of 43 molecules that react on heating, and 18 of 27 that leave whole, which misses. Another 5 of its slowest cases hadn't ended. No rate was checked for a precursor of Mo, Ru or Hf, on a native oxide, or for any precursor on a layer. The TiSi₂(001) slab isn't in its lowest form. The values here count from the slab as it was prepared, unless they say otherwise. We didn't test whether a state has taken a lower form. The SiO₂ slab isn't in its lowest form. The values here count from the slab as it was prepared, unless they say otherwise.", "definitions": "Energies are electronic ones, in eV, with no zero-point term. A binding energy, a top and a reaction energy count from the surface and the molecule apart, and are negative where they lie lower. A reaction's top is its highest saddle, or what stands in for one, and its products may lie higher still. Its barrier is that top above the whole molecule's bound state, as it's given. No barrier was searched between that state and the gas or a path's start, so the desorption barrier is taken as the binding's size. A reaction's values are those of the site where its path was followed, and its product may lie lower at another. A table of the fastest reaction's rates takes each method's own fastest at each temperature. But on a layer each reaction's way in from the gas was followed too, and gives the top where it's the harder step. A layer's loss counts from the intact layer, with any co-reactant apart. It's that of one of the better-held molecules, so a weaker one may go sooner, and the last ones later. A method that has no value for it is given r²SCAN+rVV10's in the fates. Those and the uptakes are a freshly dosed layer's, before any co-reactant. A star marks what is bound to the surface, and ·H a molecule or ligand that has taken up a hydrogen.", "rates": {"about": "Rates are by transition-state theory, from each named method's energies on r²SCAN+rVV10's structures, with a value for each temperature. The spread is the range of the methods' logarithms. rev-vdW-DF2 and optB88-vdW are close kin, so their agreement shows little. Gases are ideal, with their translation, rigid rotation, symmetry number and spin. Calculated vibrations are r²SCAN+rVV10's harmonic ones, of the whole molecule and of the surface's light atoms that it engages. A small imaginary one counts as real, and any under 50 cm⁻¹ is raised to that. Estimated vibrations come from a rule of ours, which turns a gas's rigid motions into soft vibrations and is fitted to calculated ones, so their prefactors are only typical ones. On 919 calculated states, most of them outside that fit, it misses the free energy's thermal part by 12% on average (about 13-fold in a rate at 280 °C), and by far more with bulky ligands, so it's shifted to match a like calculated state where there is one. For a bulky precursor that is bonded or reacting on an insulator's layer, that shift instead comes from fits of ours to how tightly its structure is held, made on about 4,000 calculated states. With each face left out in turn, they miss those states' thermal part by 5% on average (about threefold in a rate at 250 °C). They're less sure in the most crowded states, and at a top that is no saddle. On a conductor's layer the same fits are used, and are less sure, since they were made on insulators. They're corrected there by half of their mean miss on the clean face, for that precursor or else for others. Every site is taken to cover 0.2 nm², to match the calculated one, to ignore its neighbours and to trap each molecule that strikes it while it's empty. Desorption follows from that by detailed balance. “At once” marks a constant over kT/h, about 10¹³ s⁻¹, where this theory fails and no spread is given. A reaction's rate is how fast an unreacted site is converted for good, if that were its only reaction. A product can fall back until its by-product leaves, or until a further step uses it up, which is assumed to take a second. Only the time that a site spends unreacted is counted, so a rate can exceed that step's. A layer's group that leaves as a molecule counts as lost only once it's in the gas. An H atom that splits off an arriving molecule on a metal is assumed not to return. The rate includes the wait for a molecule, so it can't exceed the collisions, and methods that all reach that limit may still differ on the barrier. Tunnelling, other conformers and a weakly bound molecule's free gliding are left out, so the spread isn't the whole error. These are single steps on an ideal face, and not rates of growth.", "celsius": [150, 250, 350], "pressures_Pa": {"precursor": 10, "inhibitor": 100, "co-reactant": 100}}, "surfaces": {"TiSi₂(001)": {"is": "bare C54-TiSi₂(001)", "note": "This four-layer slab takes a slight (2×1) distortion, which is calculated and not a measured one.", "work_function_eV": {"r²SCAN+rVV10": 3.84}}, "SiO₂": {"is": "amorphous SiO₂ with 4.1 OH per nm²", "note": "This is one patch of 1.5 nm² of one glass, whose sites differ from each other and from other patches'. It has strained small rings, and hollows about 5 Å deep.", "its_form_here": "These are the values of another form of the surface, 0.02 eV below the prepared one in r²SCAN+rVV10, to which it relaxed once a molecule was taken off.", "slab's_band_edges_from_the_vacuum_eV": {"r²SCAN+rVV10": {"highest_filled": -7.92, "lowest_empty": -1.73}, "HSE06-D3(BJ)": {"highest_filled": -8.86, "lowest_empty": -1.55}}}}, "precursor_on_the_clean_surfaces": {"TiSi₂(001)": {"cell": "1.57 nm², 96 atoms before the gas, 3×3 k-points and 540 eV", "whole_molecule": {"held_by": "2 bonds between its O and the face's Ti, 4 bonds between its C and the face's Si, 1 bond between its Ru and the face's Si and 3 bonds between its C and the face's Ti", "shortest_distances_Å": {"its O to the face's Ti": 1.9, "its C to the face's Si": 1.9, "its Ru to the face's Si": 2.44}, "its_most_stretched_bond": "C–O, by 20%", "bader_charge_of_the_bound_molecule_e": -3.59, "binding_energy_eV": {"r²SCAN+rVV10": -2.98, "rev-vdW-DF2": -2.72, "optB88-vdW": -2.64, "spread": "0.34 eV (11%)"}, "vibrations": "calculated", "desorption": {"log10_rate_constant_per_second": {"r²SCAN+rVV10": [-14.8, -8.0, -3.4], "rev-vdW-DF2": [-11.7, -5.5, -1.3], "optB88-vdW": [-10.8, -4.7, -0.6], "spread": [4.0, 3.3, 2.8]}}}, "fastest_reaction_by_r²SCAN+rVV10_at_250_C": {"equation": "Ru(tmm)(CO)₃ → Ru(CO)₃* + tmm*", "doubts": ["Some of these results are doubtful; see the notes after them."], "sort": "scission of its Ru–tmm bond", "lengths_at_its_top_Å": {"Ru–C, parting": 2.78}, "bader_charge_of_the_gas's_atoms_at_its_end_e": -2.51, "reaction_energy_eV": {"r²SCAN+rVV10": -4.21, "rev-vdW-DF2": -3.87, "optB88-vdW": -3.89, "spread": "0.34 eV (8%)"}, "vibrations": "calculated and estimated", "notes_on_the_results": {"doubts": ["A constrained structure stands in for its transition state, so its rate is rough."]}}, "other_reactions": [{"equation": "Ru(tmm)(CO)₃ → Ru(tmm)(CO)₂* + CO*, with further changes of bonds", "doubts": ["Some of these results are doubtful; see the notes after them."], "r²SCAN+rVV10": {"reaction_energy_eV": -3.96}, "notes_on_the_results": {"doubts": ["Bonds other than its own changed too, and the energies include that.", "Its reaction energy is that of a lower form of the product, to which no way was calculated."]}}]}, "SiO₂": {"cell": "1.45 nm², 101 atoms before the gas, 1×1 k-points and 540 eV", "whole_molecule": {"held_by": "1 hydrogen bond between its O and the face's H", "shortest_distances_Å": {"its O to the face's H": 2.04}, "bader_charge_of_the_bound_molecule_e": 0.04, "binding_energy_eV": {"r²SCAN+rVV10": -0.86, "rev-vdW-DF2": -0.73, "optB88-vdW": -1.06, "HSE06-D3(BJ)": -0.93, "ωB97M-V": -0.89, "spread": "0.33 eV (38%)"}, "vibrations": "calculated", "desorption": {"log10_rate_constant_per_second": {"r²SCAN+rVV10": [8.8, 10.5, 11.6], "rev-vdW-DF2": [10.3, 11.7, 12.7], "optB88-vdW": [6.3, 8.5, 9.9], "HSE06-D3(BJ)": [7.9, 9.8, 11.0], "ωB97M-V": [8.4, 10.2, 11.4], "spread": [4.0, 3.2, 2.8]}}}, "fastest_reaction_by_r²SCAN+rVV10_at_250_C": {"equation": "O–H* + Ru(tmm)(CO)₃ → O–Ru(CO)₃(tmm·H)*", "doubts": ["Some of these results are doubtful; see the notes after them."], "sort": "addition of the face's O–H to its tmm ligand and its Ru", "lengths_at_its_top_Å": {"O–H, parting": 1.51, "H–C, forming": 1.3, "Ru–O, forming": 3.41}, "bader_charge_of_the_gas's_atoms_at_its_end_e": 0.73, "reaction_energy_eV": {"r²SCAN+rVV10": -1.23, "rev-vdW-DF2": -1.05, "optB88-vdW": -1.39, "HSE06-D3(BJ)": -1.19, "ωB97M-V": -1.33, "spread": "0.34 eV (28%)"}, "vibrations": "calculated", "notes_on_the_results": {"doubts": ["By r²SCAN+rVV10 at 250 °C its product mostly falls back, so its rate rests on the assumed further step, and would be higher if that is quicker.", "Its reaction energy is that of a lower form of the product, to which no way was calculated."]}}, "other_reactions": [{"equation": "Ru(tmm)(CO)₃ → Ru(tmm)(CO)₂* + CO", "doubts": ["Some of these results are doubtful; see the notes after them."], "r²SCAN+rVV10": {"reaction_energy_with_the_by_product_in_the_gas_eV": 0.93}, "notes_on_the_results": {"doubts": ["Its saddle is very loose, or another motion's."]}}]}}, "inhibitor_on_the_clean_surfaces": {"TiSi₂(001)": {"cell": "1.57 nm², 96 atoms before the gas, 3×3 k-points and 540 eV", "whole_molecule": {"held_by": "1 bond between its O and the face's Ti", "shortest_distances_Å": {"its O to the face's Ti": 2.13}, "bader_charge_of_the_bound_molecule_e": -0.01, "binding_energy_eV": {"r²SCAN+rVV10": -1.24, "rev-vdW-DF2": -1.15, "optB88-vdW": -1.2, "spread": "0.09 eV (7%)"}, "vibrations": "calculated", "desorption": {"log10_prefactor_per_second_at_250_C": 16.2, "log10_rate_constant_per_second": {"r²SCAN+rVV10": [2.7, 5.3, 7.1], "rev-vdW-DF2": [3.8, 6.2, 7.8], "optB88-vdW": [3.2, 5.7, 7.4], "spread": [1.1, 0.9, 0.7]}}}, "fastest_reaction_by_r²SCAN+rVV10_at_250_C": {"equation": "EtOH → OEt* + H*, by O–H scission", "doubts": ["Some of these results are doubtful; see the notes after them."], "sort": "scission of its O–H bond", "lengths_at_its_top_Å": {"O–H, parting": 1.3}, "bader_charge_of_the_gas's_atoms_at_its_end_e": -1.24, "vibrations": "calculated", "log10_prefactor_per_second_at_250_C": 12.9, "notes_on_the_results": {"doubts": ["Its reaction energy is that of a lower form of the product, to which no way was calculated."]}}, "other_reactions": [{"equation": "EtOH → C₂H₅O* + H*, by C–H scission, with further changes of bonds", "notes_on_the_results": {"doubts": ["Bonds other than its own changed too, and the energies include that."]}}]}, "SiO₂": {"cell": "1.45 nm², 101 atoms before the gas, 1×1 k-points and 540 eV", "whole_molecule": {"held_by": "1 hydrogen bond between its O and the face's H and 1 hydrogen bond between its H and the face's O", "shortest_distances_Å": {"its O to the face's H": 1.59, "its H to the face's O": 1.91}, "bader_charge_of_the_bound_molecule_e": 0.04, "binding_energy_eV": {"r²SCAN+rVV10": -1.0, "rev-vdW-DF2": -0.98, "optB88-vdW": -1.11, "HSE06-D3(BJ)": -1.01, "ωB97M-V": -0.96, "spread": "0.15 eV (15%)"}, "vibrations": "calculated", "desorption": {"log10_prefactor_per_second_at_250_C": 17.0, "log10_rate_constant_per_second": {"r²SCAN+rVV10": [6.3, 8.3, 9.7], "rev-vdW-DF2": [6.5, 8.5, 9.9], "optB88-vdW": [5.0, 7.3, 8.8], "HSE06-D3(BJ)": [6.1, 8.2, 9.6], "ωB97M-V": [6.7, 8.7, 10.0], "spread": [1.7, 1.4, 1.2]}}}, "fastest_reaction_by_r²SCAN+rVV10_at_250_C": {"equation": "OH* + EtOH → OEt* + H₂O", "doubts": ["Some of these results are doubtful; see the notes after them."], "sort": "condensation of its O–H with the face's O–H group", "lengths_at_its_top_Å": {"O–H, parting": 1.16, "Si–O, forming": 1.79, "H–O, forming": 1.18}, "reaction_energy_with_the_by_product_in_the_gas_eV": {"r²SCAN+rVV10": -0.16, "rev-vdW-DF2": -0.16, "optB88-vdW": -0.21, "HSE06-D3(BJ)": -0.16, "ωB97M-V": -0.19, "spread": "0.05 eV (31%)"}, "desorption_barrier_of_the_by_product_eV": "The products lie under 0.1 eV higher apart than where the path ended, which may be a strained state.", "vibrations": "calculated", "log10_prefactor_per_second_at_250_C": 11.5, "notes_on_the_results": {"doubts": ["A stretch of its way has no located saddle, and a higher one may lie there.", "One of its bonds parts where no saddle was located, so its saddle is that of another stage."]}}, "other_reactions": [{"equation": "EtOH → OEt* + H*, by O–H scission, opening one of the face's Si–O bonds", "notes_on_the_results": {"doubts": ["At 250 °C its product mostly falls back.", "A path with a saddle 0.37 eV lower was passed over, for its poorer product or its other stages."]}}]}}, "inhibitor_layers": {"TiSi₂(001)": {"form": "a layer of C₂H₅O and H from EtOH, held by O–Ti bonds (EtOH → C₂H₅O* + H*)", "molecules_in_the_cell": 8, "molecules_per_nm2": 5.1, "height_Å": 4.8, "bonds_to_the_face": {"O–Ti": {"for_each_molecule": 1.0, "mean_Å": 1.8}}, "share_of_the_face_hidden_from_above": 0.94, "widest_opening_from_above_Å": 0.9, "widest_opening_with_one_missing_Å": 1.5, "energy_of_adding_the_first_eV": {"r²SCAN+rVV10": -2.1, "rev-vdW-DF2": -2.06, "optB88-vdW": -2.13, "spread": "0.07 eV (3%)"}, "loss_by_heat": {"equation": "C₂H₅O* → C₂H₄ + OH*", "doubts": ["Some of these results are doubtful; see the notes after them."], "reaction_energy_with_the_by_product_in_the_gas_eV": {"r²SCAN+rVV10": 1.2, "rev-vdW-DF2": 1.17, "optB88-vdW": 1.27, "spread": "0.10 eV (8%)"}, "vibrations": "calculated", "log10_rate_per_molecule_per_second": {"rev-vdW-DF2": [-4.2, 1.3], "optB88-vdW": [-4.4, -1.1, 1.1]}, "notes_on_the_results": {"doubts": ["The layer is crowded, in that its weakest molecule gains 1.0 eV less than a lone one in r²SCAN+rVV10. Any one molecule's loss can relieve that, so a fast loss may only thin the layer."]}}, "loss_by_H₂": {"equation": "C₂H₅O* + H₂ → EtOH + H*", "doubts": ["Some of these results are doubtful; see the notes after them."], "note": "In r²SCAN+rVV10 its top is crossed far faster than this, and the rate is set by the escape of what leaves.", "reaction_energy_with_the_by_product_adsorbed_eV": {"r²SCAN+rVV10": 0.35, "rev-vdW-DF2": 0.44, "optB88-vdW": 0.5, "spread": "0.15 eV (43%)"}, "reaction_energy_with_the_by_product_in_the_gas_eV": {"r²SCAN+rVV10": 1.56, "rev-vdW-DF2": 1.47, "optB88-vdW": 1.69, "spread": "0.22 eV (14%)"}, "vibrations": "calculated", "log10_rate_per_molecule_per_second": {"r²SCAN+rVV10": [-10.9, -7.3, -5.0], "rev-vdW-DF2": [-9.9, -6.5, -4.3], "optB88-vdW": [-12.5, -8.6, -6.0], "spread": [2.6, 2.1, 1.7]}, "notes_on_the_results": {"doubts": ["Bonds changed as its surface was relaxed, so that may differ from its description.", "Bonds other than its own changed too, and the energies include that.", "The layer is crowded, in that its weakest molecule gains 1.0 eV less than a lone one in r²SCAN+rVV10. Any one molecule's loss can relieve that, so a fast loss may only thin the layer."]}}}, "SiO₂": {"form": "a layer of C₂H₅O from EtOH, held by O–Si bonds, in place of some of the face's OH (EtOH + OH* → C₂H₅O* + H₂O)", "molecules_in_the_cell": 5, "molecules_per_nm2": 3.4, "height_Å": 2.1, "bonds_to_the_face": {"O–Si": {"for_each_molecule": 1.0, "mean_Å": 1.61}}, "hydrogen_bonds": {"the face's O–H to its O": {"for_each_molecule": 0.2, "mean_Å": 2.04}}, "share_of_the_face_hidden_from_above": 0.62, "widest_opening_from_above_Å": 4.2, "widest_opening_with_one_missing_Å": 4.8, "face's_protons_left_in_the_cell": {"O–H": 1}, "energy_of_adding_the_first_eV": {"r²SCAN+rVV10": -0.2, "rev-vdW-DF2": -0.21, "optB88-vdW": -0.29, "HSE06-D3(BJ)": -0.23, "ωB97M-V": -0.24, "spread": "0.09 eV (45%)"}, "loss_by_heat": {"equation": "C₂H₅O* + H* → EtOH", "doubts": ["Some of these results are doubtful; see the notes after them."], "reaction_energy_with_the_by_product_in_the_gas_eV": {"r²SCAN+rVV10": 2.22, "rev-vdW-DF2": 2.04, "optB88-vdW": 2.22, "HSE06-D3(BJ)": 2.13, "ωB97M-V": 2.23, "spread": "0.19 eV (9%)"}, "vibrations": "calculated", "log10_rate_per_molecule_per_second": {"r²SCAN+rVV10": [-8.2, -3.4, -0.4], "rev-vdW-DF2": [-6.0, -1.8, 0.8], "optB88-vdW": [-8.2, -3.4, -0.2], "HSE06-D3(BJ)": [-7.1, -2.7, 0.0], "ωB97M-V": [-8.3, -3.6, -0.7], "spread": [2.3, 1.8, 1.5]}, "notes_on_the_results": {"doubts": ["Another proposed path, which might be lower, came to nothing in DFT.", "The step C₂H₅O* + H* → EtOH uses up a cell's 1 remaining acidic H, so by itself it can take at most 1 of its 5 molecules, and only thins the layer."]}}, "loss_by_H₂": {"equation": "C₂H₅O* + H₂ → EtOH + H*", "doubts": ["Some of these results are doubtful; see the notes after them."], "reaction_energy_with_the_by_product_in_the_gas_eV": {"r²SCAN+rVV10": 1.33, "rev-vdW-DF2": 1.22, "optB88-vdW": 1.37, "HSE06-D3(BJ)": 1.21, "ωB97M-V": 1.31, "spread": "0.16 eV (12%)"}, "vibrations": "calculated", "log10_rate_per_molecule_per_second": {"r²SCAN+rVV10": [-22.4, -17.4, -14.0], "rev-vdW-DF2": [-21.8, -16.9, -13.6], "optB88-vdW": [-22.5, -17.4, -14.0], "HSE06-D3(BJ)": [-22.2, -17.2, -13.8], "ωB97M-V": [-23.6, -18.4, -14.8], "spread": [1.8, 1.5, 1.2]}, "notes_on_the_results": {"doubts": ["One of its bonds parts where no saddle was located, so its saddle is that of another stage."]}}, "notes_on_the_results": {"doubts": ["By r²SCAN+rVV10 this form wouldn't be taken up in 100 s at 100 Pa and then stay for a second, between 100 and 300 °C, so the layer may not form."]}}}, "precursor_on_a_full_layer": {"TiSi₂(001)": {"note": "These take the layer as given, though r²SCAN+rVV10 doesn't show it to stay at 350 °C.", "cell": "1.57 nm², with 168 atoms in the slab and its layer, 2×2 k-points and a cutoff of 540 eV", "not_searched": ["The products of scission of its Ru–tmm bond didn't keep their bonds as DFT relaxed them."], "whole_molecule": {"held_by": "no bond or hydrogen bond, going by distances", "shortest_distances_Å": {"its C to an inhibitor's H": 2.6}, "height_of_its_Ru_above_the_undisturbed_layer's_highest_heavy_atom_Å": 2.9, "bader_charge_of_the_bound_molecule_e": -0.01, "binding_energy_eV": {"r²SCAN+rVV10": -0.38, "rev-vdW-DF2": -0.34, "optB88-vdW": -0.53, "spread": "0.19 eV (50%)"}, "vibrations": "estimated", "desorption": {"log10_rate_constant_per_second": {"r²SCAN+rVV10": ["at once", "at once", "at once"], "rev-vdW-DF2": ["at once", "at once", "at once"], "optB88-vdW": [12.6, "at once", "at once"]}}}, "other_reactions": [{"equation": "Ru(tmm)(CO)₃ → Ru(tmm)(CO)₂* + CO*", "doubts": ["Its way in between the inhibitors wasn't followed all the way from the gas, and may have a higher point.", "Some of these results are doubtful; see the notes after them."], "r²SCAN+rVV10": {"reaction_energy_eV": 2.48}, "notes_on_the_results": {"doubts": ["At 250 °C its product mostly falls back.", "Its saddle wasn't followed down to the reactants and the products.", "The search moved inhibitors by up to 2.0 Å across the face, and the energies include that. No barrier to those moves was calculated, so the layer may block more than this shows.", "Other bonds changed too, or an inhibitor was pushed up, and the energies include that."]}}]}, "SiO₂": "It wasn't calculated, since this layer isn't shown to stay at any of these temperatures, by any of the methods."}, "precursor_on_a_layer_with_one_molecule_missing": {"SiO₂": "It wasn't calculated, since this layer isn't shown to stay at any of these temperatures, by any of the methods."}, "run_times": {"about": "Measured hours of all the calculations that this pair draws on, most of which other records share. A card is a GPU.", "programs": ["dft", "dft", "PET-MAD-S 1.6.0", "simple-dftd3 1.7"], "r²SCAN+rVV10": {"core_hours": 1907.52, "card_hours": 0.26}, "rev-vdW-DF2": {"core_hours": 168.84}, "optB88-vdW": {"core_hours": 174.05}, "HSE06-D3(BJ)": {"core_hours": 1.59, "card_hours": 0.15}, "ωB97M-V": {"core_hours": 5.57, "card_hours": 0.31}, "searches, and other runs": {"core_hours": 841.38, "card_hours": 0.25}}}